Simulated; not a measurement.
{"formula": "Rb2UI4Br2", "space_group": "C2/m", "property": "magnetic ground state among collinear orders", "method": {"name": "r²SCAN+U (U = 1 eV on uranium)", "program": "dft", "known_error": "On oxides and halides of Ce and uranium we have tested it on only two measured magnets, which are too few to give its error."}, "notes": ["The moments are spins alone, and a site's is that within a sphere whose radius is about 0.4 of its atom's shortest bond.", "The values with spin–orbit coupling rest on a further run, with no atom moved and the spins started along c. All the others leave it out. A small change in an actinide's spin doesn't show that the coupling matters little.", "The moments on uranium are the spins alone, without the orbital moment, which opposes the spin and is usually as large or larger. The real moments on uranium, and their order, may be quite different, or they may vanish.", "In our tests on UO₂, CeO₂ and CeF₃, the gap in r²SCAN+U was about 1 to 3 eV too narrow (against the measured gaps in Chen and Kaltsoyannis, J. Phys. Chem. C 126, 11426, 2022; Lukens et al., Chemical Science, 2023; and Itoh et al., Journal of Luminescence, 2009).", "With spin–orbit coupling a gap in r²SCAN+U is usually too narrow, so it needn't be nearer the real one than the gap without."], "caution": "Some of these results are doubtful; see the notes after them.", "values": {"magnetic_order": "antiferromagnetic", "kind_of_order_is_decided_in_this_method": false, "net_moment_μB_per_formula_unit": 0.0, "site_moments_μB": {"U": [1.98, -1.98], "Br": [0.03, -0.03]}, "with_spin_orbit": {"sizes_of_spin_moments_μB": {"U": 1.87}}, "without_it_on_the_same_k_points": {"sizes_of_spin_moments_μB": {"U": 1.98}}, "list_of_orders": [{"order": "the ground state's order (spins opposed in none of the U–U pairs at 6.87 Å and half at 8.01 Å)", "energy_meV_per_magnetic_atom": -0.4}, {"order": "spins opposed in all of the U–U pairs at 6.87 Å and half at 8.01 Å", "energy_meV_per_magnetic_atom": -0.3}, {"order": "spins opposed in none of the U–U pairs at 6.87 Å and all at 8.01 Å", "energy_meV_per_magnetic_atom": -0.1}, {"order": "spins opposed in all of the U–U pairs at 6.87 Å and all at 8.01 Å", "energy_meV_per_magnetic_atom": -0.1}, {"order": "parallel spins", "energy_meV_per_magnetic_atom": 0}]}, "structure": {"cell": {"a": 13.623, "b": 8.426, "c": 6.871, "beta": 98.64}, "sites": [["Rb", "4i", 0.3417, 0, 0.7281], ["U", "2a", 0, 0, 0], ["I", "8j", 0.1017, 0.2558, 0.7907], ["Br", "4i", 0.156, 0, 0.3036]], "relaxed_in": "r²SCAN+U (U = 1 eV on uranium)", "starting_structure": "a calculated one from the Alexandria database"}, "ground_state": {"method": "r²SCAN+U", "program": "dft", "energy_above_hull_meV_per_atom": 19}, "notes_on_the_results": {"notes": ["By their coarse meshes of k-points, the list's energies can be several meV off.", "The lowest orders that were compared lie within 1 meV per magnetic atom of each other, so in this method the crystal would order only below about 10 K, if at all, unless other pairs of spins couple more strongly.", "The magnetic order is undecided, since the lowest states are too close to rank with confidence. One of them has a net moment of 2.0 μB per formula unit, and the values are for another. Spins are parallel out to 6.87 Å, and opposed in half of the U–U pairs at 8.01 Å and in all at 8.43 Å. The spins form alternating (110) layers, 7.1 Å apart. With its spins parallel, the net moment is 2.00 μB per formula unit, which counts the spin outside the spheres too.", "This is the lowest state found from seven collinear starts. The list's distances and energies, per U, are from rougher runs with fewer k-points, on the structure relaxed from parallel spins. With the full k-points, and relaxed only where that promised a gain, this state lies 0.4 meV per U below parallel spins. Relaxing this order promised next to no gain, so its structure is the one to which the parallel start relaxed. The gap depends on the order: in r²SCAN+U and on the same k-points, another state, with a net moment of 2.0 μB per formula unit, has a gap that is 0.12 eV narrower. The list leaves out further states, from −0.1 up.", "The electrons with a U may settle in several states, and this is the lowest that a search found in this cell."]}}